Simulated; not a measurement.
{"formula": "UO2", "space_group": "Fm-3m", "property": "a calculation that gave no result", "of": "relaxed structure and ground state", "method": {"name": "LAK", "program": "VASP 6.6.1", "in_general": "The crystal is relaxed with density functional theory in VASP, a plane-wave PAW code, using LAK, a meta-GGA functional, with spin. DFT starts from a learned potential's guess (PET-MAD or PET-OMat) where that lies near the starting structure, and from the starting structure too where the guess goes far. A few collinear magnetic orders are tried wherever a moment survives, and the relaxation keeps the starting symmetry unless such an order lowers it. All this is at 0 K, for perfectly ordered crystals, without zero-point energy, spin–orbit coupling, a Hubbard U or long-range dispersion forces. VASP gives the energies, forces and stresses, and our own optimiser moves the atoms and the cell, with the stress corrected for the finite cutoff."}, "notes": ["Its times may leave out other runs that it had begun."], "structure": {"relaxed_in": null, "starting_structure": "a measured one from the Crystallography Open Database", "before_relaxation": {"space_group": "Fm-3m", "cell": {"a": 5.468}, "sites": [["U", "4a", 0, 0, 0], ["O", "8c", 0.25, 0.25, 0.25]]}}, "notes_on_the_results": {"notes": ["The structure did not settle into a minimum."]}, "run_times": {"this_calculation": ["VASP, LAK single point, 21 runs: from 30 s (3 atoms, 7×7×7 k-mesh, light settings) to 1.9 h (6 atoms, 240 k-points, spin-polarised) on 4 vCPUs (AMD EPYC), summing to 3.9 h.", "The learned potential PET-OMat, finite-difference Hessian to precondition DFT's relaxation, 7 runs: from 9 s (3 atoms) to 13 s (12 atoms) on 4 vCPUs (AMD EPYC), summing to 79 s.", "VASP, LAK relaxation, 3 runs (spin-polarised): from 9.2 min (3 atoms, 8×8×8 k-mesh, 5 steps) to 28 min (6 atoms, 108 k-points, 6 steps) on 4 vCPUs (AMD EPYC), summing to 50 min.", "VASP, LAK relaxation, 3 runs (spin-polarised): from 5.9 min (3 atoms, 14×14×14 k-mesh, 4 steps) to 27 min (6 atoms, 108 k-points, 5 steps) on 16 vCPUs (Intel Xeon), summing to 47 min.", "VASP, LAK relaxation, unconverged, 2 runs (3 atoms, 14×14×14 k-mesh, spin-polarised, 26 steps): 32 min each on 16 vCPUs (AMD EPYC).", "Together these used 49 vCPU-hours."]}}